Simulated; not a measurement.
{"material": "amorphous SiO₂/largely crystalline HfO₂ with an oxide layer of Sr", "family": "dipole layers between amorphous silica and largely crystalline hafnia", "design": {"dopant": "Sr", "codopant": null, "share": 50}, "added_cations_1e14_per_cm2": {"Sr": 7.26}, "method": "Learned potentials made this structure. NEP89 quenched the two films, and PET-MAD relaxed them, and then, with every mass set to 25 u, melted the middle of the stack at 5000 K, held it at 3200 K for 4.5 ps, cooled it to 1400 K in 9 ps and then to 100 K, and relaxed it. r²SCAN at 500 eV (PAW, Γ point, dipole correction) then relaxed it for up to 12 steps, towards 0.12 eV/Å. Atoms tagged 0 stayed where the potentials put them, and those tagged 2 moved as one body. The undoped stacks' and crystalline oxides' values were calculated beforehand in the DFT code, with the same PAW files. A threshold shift is the vacuum step of a blank, which is the same stack with a layer of HfO₂, less this stack's.", "check_against_measurements": "This method missed its check: for six elements, differences between mean shifts were 0.32 V off, where 0.25 was allowed and predicting no change gives 0.44. That supports a large change's direction, and not its size. The other quantities are unchecked. Measured with Sr alone, in other stacks: the most negative of five caps of unknown dose (Kirsch et al., Applied Physics Letters, 2008), whose shifts were 0.25 to 0.6 V in size (Sivasubramani et al., VLSI Symposium 2007).", "limits": "There is no silicon channel, gate metal or fixed charge, and the layer was put at the interface by hand. The potentials have no explicit long-range electrostatics. PET-MAD's energies favour large dipoles more than r²SCAN's do, so it probably exaggerates differences between layers. The slab's free faces can set its gap. The melt's height is fixed by an assumed volume for each oxide, which the added thickness mostly repeats.", "note": "This is one small glass. Its step scatters from glass to glass by 0.6 to 1.2 V, depending on the layer, so only the mean of many is a prediction. A state's shares are as the DFT code divides it among the atoms, and another division would give other shares.", "zero_of_the_shifts": "The blank only adds HfO₂ to HfO₂, which should shift nothing, yet its vacuum step lies 0.26 ± 0.05 V from that of the stack with no layer, for an unknown cause. So the zero of these shifts is unsure by about that much, and those from the blank were mostly more negative than the measured ones.", "threshold_shift_of_all_cells_V": {"mean": -1.185, "standard_error": 0.085, "cells": 127, "mean_from_the_stack_with_no_layer": -0.909}, "r2SCAN": {"vacuum_step_hafnia_less_silica_eV": -0.862, "slab_gap_eV": 3.949, "highest_filled_state_shares": {"Si": 0.01, "O": 0.94, "Hf": 0.04, "Sr": 0.01}, "lowest_empty_state_shares": {"Si": 0.08, "O": 0.57, "Hf": 0.06, "Sr": 0.28}, "threshold_shift_V": -0.531, "largest_force_left_eV_per_angstrom": 0.064, "dopants": {"Sr": {"effective_coordination_number": 5.12, "oxygen_bond_angstrom": 2.526, "share_of_its_oxygens_on_Si": 0.48, "share_of_its_oxygens_on_Hf": 0.52}}, "Si_O_Si_bridges": 44, "oxygens_on_one_Si": 8, "O_O_bonds": 0}, "structure_from_the_learned_potentials": {"cell_angstrom": [10.5, 10.5, 29.0], "elements": "Si O O O O O O O O O Si Si O Si O O O O O Si O O Si Si Si O O Si O O O O O Si Si Si Si O O O Si O Si O O Si O Si O O O O O O O Si Si O O Si O Si Si O O Si O O O O O Si Hf Hf O Hf Hf O O O Hf O Hf O O O O O O O O O O O Hf Hf O O O O O O O O O O O Hf O O O Hf O Hf Hf O Hf O O Hf O Hf Hf O O Hf O O Hf O O Hf Hf O Hf O O O Hf O Hf O O Hf O O O Sr O O O Sr Sr Sr Sr O Sr O Sr Sr", "tags": "0100100000001111101000011001101000111101010101101010101100100110000111101112121222122222222111221122211212211212121112121222111221112121111212211111111111111111", "positions_angstrom": [[1.001, 0.464, 6.196], [1.38, 9.477, 10.012], [0.733, 9.462, 5.569], [10.414, 1.648, 5.854], [4.174, 7.908, 14.306], [9.079, 9.995, 8.533], [3.467, 5.588, 7.408], [7.79, 6.24, 5.208], [2.524, 7.428, 5.583], [0.857, 7.606, 7.521], [3.625, 1.691, 6.659], [9.263, 5.832, 5.79], [6.149, 1.915, 12.489], [4.618, 8.538, 12.907], [4.856, 1.767, 10.121], [7.833, 4.342, 12.374], [8.045, 6.747, 11.274], [1.061, 4.887, 7.757], [2.53, 0.454, 11.844], [0.24, 6.236, 8.15], [2.949, 3.075, 7.146], [9.174, 3.035, 7.887], [0.988, 7.881, 5.918], [8.533, 5.194, 11.23], [3.12, 4.151, 11.109], [4.939, 6.402, 5.26], [7.831, 2.153, 5.83], [2.18, 1.764, 12.789], [0.438, 6.479, 9.757], [4.55, 7.909, 7.34], [4.169, 9.815, 9.923], [6.599, 3.22, 7.887], [0.977, 0.293, 7.802], [2.572, 4.368, 8.02], [5.786, 2.651, 11.101], [0.149, 10.427, 9.163], [0.806, 6.192, 11.353], [7.369, 9.051, 10.404], [10.41, 6.859, 5.198], [5.81, 7.639, 12.207], [3.802, 6.824, 6.375], [7.249, 2.656, 10.24], [9.294, 2.764, 6.264], [8.402, 4.722, 9.66], [5.089, 1.95, 5.992], [6.728, 7.628, 10.893], [2.95, 4.1, 9.519], [7.906, 3.385, 8.865], [2.189, 2.998, 11.711], [3.947, 0.714, 7.893], [5.433, 9.944, 13.179], [9.305, 6.053, 7.415], [10.226, 0.873, 10.363], [6.349, 5.993, 7.37], [2.338, 5.541, 11.575], [6.628, 0.581, 13.38], [7.565, 9.588, 8.864], [6.233, 4.165, 5.433], [0.594, 7.365, 12.415], [6.339, 5.727, 5.763], [6.504, 0.295, 8.638], [4.935, 0.509, 9.127], [2.817, 9.721, 10.84], [2.498, 0.951, 5.748], [7.126, 8.416, 7.845], [6.422, 2.822, 6.3], [9.533, 4.225, 5.538], [10.132, 5.046, 11.668], [5.813, 7.076, 9.667], [4.75, 3.935, 11.402], [3.314, 8.574, 11.899], [5.906, 7.376, 8.075], [1.971, 2.967, 19.722], [8.657, 3.182, 19.72], [8.969, 1.52, 18.602], [8.791, 7.0, 23.373], [5.242, 8.024, 19.524], [1.787, 8.255, 21.789], [6.196, 1.857, 17.866], [1.79, 0.28, 21.984], [3.54, 9.667, 22.273], [5.289, 8.255, 21.791], [6.919, 5.601, 17.466], [0.043, 5.851, 23.797], [3.54, 3.044, 23.744], [8.79, 5.528, 21.987], [0.04, 8.29, 23.746], [5.288, 3.004, 21.788], [7.036, 3.043, 23.743], [7.039, 8.293, 23.748], [3.541, 0.604, 23.797], [3.46, 9.368, 20.097], [3.57, 4.232, 20.046], [8.622, 9.477, 18.164], [3.54, 4.416, 22.273], [0.04, 9.665, 22.275], [3.424, 4.913, 16.115], [3.163, 2.14, 13.983], [0.04, 3.042, 23.742], [7.039, 0.603, 23.802], [1.79, 3.005, 21.788], [6.995, 9.365, 20.222], [0.063, 3.912, 20.105], [3.54, 5.853, 23.8], [3.466, 1.155, 16.727], [8.789, 8.255, 21.791], [5.292, 0.279, 21.983], [10.463, 0.059, 18.097], [7.098, 4.306, 15.904], [5.289, 5.53, 21.984], [1.392, 1.305, 18.81], [7.039, 9.666, 22.277], [7.132, 6.981, 19.248], [1.791, 7.0, 23.371], [5.43, 2.966, 19.587], [7.013, 1.708, 20.254], [7.119, 0.366, 18.829], [8.789, 0.279, 21.988], [1.85, 6.682, 17.792], [5.29, 1.75, 23.371], [8.764, 4.538, 18.123], [8.79, 1.751, 23.372], [5.289, 7.0, 23.373], [7.038, 5.854, 23.797], [10.333, 0.825, 16.351], [3.339, 0.232, 18.386], [3.765, 1.743, 19.64], [0.04, 0.603, 23.798], [1.791, 1.752, 23.371], [3.53, 6.907, 19.703], [10.308, 6.892, 19.254], [1.779, 8.005, 19.518], [7.038, 4.416, 22.272], [0.032, 9.373, 20.104], [0.041, 4.416, 22.272], [5.078, 6.911, 17.678], [5.306, 4.319, 18.07], [0.037, 5.379, 15.894], [8.746, 8.107, 19.69], [1.792, 5.53, 21.981], [0.212, 5.379, 17.836], [3.536, 8.294, 23.743], [8.789, 3.005, 21.789], [3.583, 5.464, 18.019], [6.606, 0.972, 14.95], [7.476, 6.996, 16.218], [1.728, 4.035, 18.031], [8.443, 5.705, 14.475], [8.124, 0.21, 12.897], [5.312, 9.69, 18.241], [1.748, 9.375, 18.009], [10.335, 9.729, 12.382], [2.219, 6.491, 14.885], [4.952, 2.844, 15.638], [5.798, 8.707, 15.954], [7.012, 4.26, 20.165], [9.232, 2.288, 11.972], [0.662, 1.52, 13.326], [8.247, 2.222, 16.246], [1.618, 2.37, 15.833]]}, "structure_after_r2SCAN": {"cell_angstrom": [10.5, 10.5, 29.0], "elements": "Si O O O O O O O O O Si Si O Si O O O O O Si O O Si Si Si O O Si O O O O O Si Si Si Si O O O Si O Si O O Si O Si O O O O O O O Si Si O O Si O Si Si O O Si O O O O O Si Hf Hf O Hf Hf O O O Hf O Hf O O O O O O O O O O O Hf Hf O O O O O O O O O O O Hf O O O Hf O Hf Hf O Hf O O Hf O Hf Hf O O Hf O O Hf O O Hf Hf O Hf O O O Hf O Hf O O Hf O O O Sr O O O Sr Sr Sr Sr O Sr O Sr Sr", "tags": "0100100000001111101000011001101000111101010101101010101100100110000111101112121222122222222111221122211212211212121112121222111221112121111212211111111111111111", "positions_angstrom": [[1.001, 0.464, 6.196], [1.328, 9.36, 9.901], [0.733, 9.462, 5.569], [10.414, 1.648, 5.854], [4.03, 7.885, 14.13], [9.079, 9.995, 8.533], [3.467, 5.588, 7.408], [7.79, 6.24, 5.208], [2.524, 7.428, 5.583], [0.857, 7.606, 7.521], [3.625, 1.691, 6.659], [9.263, 5.832, 5.79], [6.188, 1.875, 12.484], [4.534, 8.428, 12.722], [4.866, 1.72, 10.149], [7.718, 4.289, 12.238], [8.074, 6.737, 11.255], [1.061, 4.887, 7.757], [2.415, 0.217, 11.807], [0.24, 6.236, 8.15], [2.949, 3.075, 7.146], [9.174, 3.035, 7.887], [0.988, 7.881, 5.918], [8.492, 5.166, 11.17], [3.101, 4.043, 11.082], [4.939, 6.402, 5.26], [7.831, 2.153, 5.83], [2.099, 1.648, 12.565], [0.447, 6.433, 9.765], [4.55, 7.909, 7.34], [4.143, 9.776, 9.858], [6.599, 3.22, 7.887], [0.977, 0.293, 7.802], [2.572, 4.368, 8.02], [5.792, 2.631, 11.109], [0.143, 10.384, 9.144], [0.773, 6.08, 11.355], [7.358, 9.029, 10.393], [10.41, 6.859, 5.198], [5.816, 7.524, 12.191], [3.802, 6.824, 6.375], [7.246, 2.632, 10.214], [9.294, 2.764, 6.264], [8.357, 4.754, 9.598], [5.089, 1.95, 5.992], [6.739, 7.596, 10.878], [3.046, 4.21, 9.5], [7.906, 3.385, 8.865], [2.171, 2.773, 11.38], [3.947, 0.714, 7.893], [5.306, 9.882, 12.816], [9.305, 6.053, 7.415], [10.246, 0.809, 10.366], [6.349, 5.993, 7.37], [2.254, 5.351, 11.668], [6.535, 0.412, 13.232], [7.565, 9.588, 8.864], [6.233, 4.165, 5.433], [0.581, 7.248, 12.43], [6.339, 5.727, 5.763], [6.504, 0.295, 8.638], [4.93, 0.489, 9.124], [2.765, 9.573, 10.714], [2.498, 0.951, 5.748], [7.126, 8.416, 7.845], [6.422, 2.822, 6.3], [9.533, 4.225, 5.538], [10.073, 4.958, 11.624], [5.82, 7.048, 9.658], [4.719, 3.868, 11.439], [3.281, 8.346, 11.66], [5.906, 7.376, 8.075], [1.68, 2.676, 19.344], [8.342, 2.912, 19.336], [8.686, 1.262, 18.213], [8.467, 6.726, 22.971], [4.915, 7.793, 19.154], [1.463, 7.98, 21.386], [5.944, 1.676, 17.511], [1.466, 0.005, 21.581], [3.216, 9.392, 21.87], [4.966, 7.98, 21.388], [6.622, 5.369, 17.187], [-0.281, 5.576, 23.394], [3.216, 2.769, 23.342], [8.466, 5.253, 21.585], [-0.284, 8.016, 23.343], [4.964, 2.729, 21.385], [6.712, 2.768, 23.341], [6.715, 8.018, 23.346], [3.217, 0.329, 23.395], [3.125, 9.114, 19.694], [3.263, 3.967, 19.665], [8.308, 9.231, 17.741], [3.216, 4.141, 21.87], [-0.284, 9.39, 21.873], [3.148, 4.7, 15.771], [3.081, 2.104, 13.716], [-0.284, 2.767, 23.339], [6.715, 0.328, 23.4], [1.466, 2.73, 21.385], [6.691, 9.122, 19.817], [-0.245, 3.654, 19.684], [3.217, 5.578, 23.397], [3.18, 0.956, 16.374], [8.465, 7.98, 21.388], [4.968, 0.004, 21.581], [10.163, -0.198, 17.671], [6.83, 4.15, 15.57], [4.965, 5.255, 21.582], [1.076, 1.026, 18.44], [6.715, 9.391, 21.875], [6.809, 6.717, 18.951], [1.467, 6.725, 22.968], [5.117, 2.705, 19.204], [6.706, 1.437, 19.889], [6.826, 0.138, 18.438], [8.465, 0.004, 21.586], [1.528, 6.423, 17.424], [4.966, 1.476, 22.969], [8.46, 4.265, 17.763], [8.466, 1.476, 22.97], [4.965, 6.726, 22.971], [6.714, 5.579, 23.395], [10.095, 0.613, 15.943], [3.01, -0.022, 17.984], [3.456, 1.482, 19.246], [-0.284, 0.328, 23.396], [1.467, 1.477, 22.968], [3.205, 6.662, 19.332], [9.982, 6.643, 18.874], [1.449, 7.756, 19.124], [6.714, 4.142, 21.87], [-0.288, 9.122, 19.694], [-0.283, 4.141, 21.869], [4.796, 6.684, 17.337], [4.993, 4.079, 17.701], [-0.228, 4.984, 15.593], [8.426, 7.868, 19.287], [1.469, 5.255, 21.578], [-0.074, 5.082, 17.531], [3.212, 8.019, 23.34], [8.465, 2.73, 21.386], [3.282, 5.221, 17.68], [6.432, 0.618, 14.828], [7.31, 6.81, 16.055], [1.467, 3.772, 17.674], [8.25, 5.598, 14.302], [8.056, 0.08, 12.793], [4.999, 9.489, 17.886], [1.429, 9.107, 17.584], [10.327, 9.652, 12.375], [2.049, 6.391, 14.611], [4.754, 2.669, 15.38], [5.723, 8.577, 15.71], [6.698, 3.996, 19.76], [9.116, 2.193, 11.925], [0.587, 1.486, 13.146], [8.068, 2.089, 15.906], [1.402, 2.294, 15.506]]}, "run_times": ["melt and quench of 2 cells with the learned potential PET-MAD, 64 runs (160 atoms): 2,060 to 5,392 s each on 4 vCPUs (AMD EPYC, Intel Xeon).", "r²SCAN relaxation, 127 runs (160 atoms): 83 to 706 s each on 16 vCPUs (AMD EPYC, Intel Xeon).", "HSE06 single point, 4 runs (160 atoms): 406 to 810 s each on 16 vCPUs (AMD EPYC, Intel Xeon)."]}